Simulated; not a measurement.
{"material": "Bi(0001) on Mo₂N(100) (anti-anatase structure)", "family": "metal films on conducting carbides and nitrides", "design": {"metal": "Bi(0001)", "substrate": "Mo2N(100)"}, "interface": "Bi(0001) on Mo₂N(100) (anti-anatase structure)", "metal_structure": "α-arsenic", "model": "A clean film on a clean face, at 0 K. It is strained to a common cell with at least six of its atoms to a layer, and never to a smaller one or a multiple of that, even where the two lattices match, so it usually meets the face at many different sites. The work of adhesion is the work to part them, or twice the metal's surface energy if that is less. The contact angle follows from it by the Young–Dupré equation.", "method": "r²SCAN+rVV10 with PAW at 450 eV, in the DFT code. The learned potential PET-MAD searched for the face's reconstruction and the film's placing, and DFT relaxed the lowest that it found, with the ceramic's lower half held and the film's outer layers rigid. There is no dipole correction. Each material's crystal and surface energy, and an insulator's band edges, were calculated once beforehand, and aren't among this design's timed runs.", "check_against_measurements": {"summary": "The work of adhesion was compared with published wetting, mostly read at second hand (Samsonov 1980, Xiao 1996, Nicholas 1998, Frage 2002, and others). Nearly all is of liquid drops, whose works were divided by 0.78, the median ratio of the liquids' measured tensions to the calculated surface energies. Only six pairs on these crystals were scored, too few for a verdict. Changes between Ag, Cu, Co and Ni on TiN were 0.89 J/m² off, against 1.68 for predicting none. The one change of substrate was 2.7 J/m² off, against a single doubtful angle for Co on ZrN, so the least change is supported only for a change of metal. On TiN and TiC, Ag, Cu, Co and Sn came out 0.5 to 1.2 J/m² too high. Pairs that reacted in the laboratory or were disputed were left out, though some are allowed here, such as Co on TiC. The angle was not scored, and the height is unchecked. Those six are all on the rock salt structure. Two that were found later, Cu on Mo₂C and Ag on Ti₂SnC, were missed by 0.1 and 0.2 J/m². The second was calculated to wet fully, so its value is just twice silver's surface energy. The other structures are unchecked, as are films of Sb, Bi and compounds.", "properties": {"work of adhesion": {"bar": "missed, with an error in a change of 1.30 J/m² where at most 0.45 was allowed, on 4 independent changes where 8 were needed", "least_change_taken_as_resolved": "1.5 J/m²"}}}, "known_limit": "The work to part is the strained film's, while the metal's surface energy is the unstrained one. The contact angle, the cap on the work of adhesion and any interface energy therefore mix the two, and may be biased where the strain changes the film's area by over 5%, as it does in this cell. The size of that bias wasn't calculated.", "warnings": ["There is no spin–orbit coupling, which weakens the bonds of metallic bismuth, and lowers the conduction edge of a compound of lead or bismuth.", "To fit the cell, the film is strained by over 7% in one direction, far more than a thick film would hold. The work to part is that strained film's, while the metal's surface energy, which sets the contact angle and caps the work of adhesion, is the unstrained one."], "work_of_adhesion_J_per_m2": 0.62, "work_to_part_J_per_m2": 1.2, "work_to_part_before_sides_relax_J_per_m2": 1.5, "work_to_part_by_PET_MAD_J_per_m2": 0.68, "contact_angle_degrees": 0, "metal_surface_energy_J_per_m2": 0.31, "ceramic_surface_energy_mean_of_both_faces_J_per_m2": 2.39, "first_layer_above_highest_ceramic_atom_angstrom": 2.51, "first_layer_to_nearest_ceramic_atom": {"Bi–Mo": {"least_angstrom": 2.81, "mean_angstrom": 2.89}, "Bi–N": {"least_angstrom": 2.86, "mean_angstrom": 3.3}}, "in_the_top_angstrom_of_a_cell_of_the_bare_face": "2 N and 4 Mo", "area_angstrom2": 134.3, "film_principal_strains": [0.085, -0.001], "angle_as_laid_between_film_shortest_in_plane_bond_and_face_shortest_repeat_degrees": 28.0, "k_mesh": [3, 2, 1], "crystals": ["Mo₂N is indexed in I41/amd, with a = 4.248 Å, c = 7.903 Å, as DFT relaxed it. It started from the Crystallography Open Database's entry 1541975, which PET-MAD relaxed first.", "Bi is indexed in R-3m, with a = 4.521 Å, c = 12.034 Å, as DFT relaxed it. It started from the Crystallography Open Database's entry 9009658, which PET-MAD relaxed first."], "structure_relaxed_by_PET_MAD": {"cell_angstrom": [[-8.495, 0.0, 0.0], [-4.248, -15.807, 0.0], [0.0, 0.0, 29.725]], "elements": ["Mo", "Mo", "Mo", "Mo", "Mo", "Mo", "Mo", "Mo", "Mo", "Mo", "Mo", "Mo", "Mo", "Mo", "Mo", "Mo", "N", "N", "N", "N", "N", "N", "N", "N", "Mo", "Mo", "Mo", "Mo", "Mo", "Mo", "Mo", "Mo", "Mo", "Mo", "Mo", "Mo", "Mo", "Mo", "Mo", "Mo", "N", "N", "N", "N", "N", "N", "N", "N", "Mo", "Mo", "Mo", "Mo", "Mo", "Mo", "Mo", "Mo", "Mo", "Mo", "Mo", "Mo", "Mo", "Mo", "Mo", "Mo", "N", "N", "N", "N", "N", "N", "N", "N", "Mo", "Mo", "Mo", "Mo", "Mo", "Mo", "Mo", "Mo", "Mo", "Mo", "Mo", "Mo", "Mo", "Mo", "Mo", "Mo", "N", "N", "N", "N", "N", "N", "N", "N", "Bi", "Bi", "Bi", "Bi", "Bi", "Bi", "Bi", "Bi", "Bi", "Bi", "Bi", "Bi", "Bi", "Bi", "Bi", "Bi", "Bi", "Bi", "Bi", "Bi", "Bi", "Bi", "Bi", "Bi", "Bi", "Bi", "Bi", "Bi", "Bi", "Bi", "Bi", "Bi", "Bi", "Bi", "Bi", "Bi", "Bi", "Bi", "Bi", "Bi", "Bi", "Bi"], "positions_angstrom": [[-10.618, -15.792, 5.732], [-6.37, -15.792, 5.732], [-6.37, -7.889, 5.732], [-2.122, -7.889, 5.732], [-6.371, -3.764, 5.71], [-2.123, -3.764, 5.71], [-6.371, -11.667, 5.71], [-10.619, -11.667, 5.71], [-8.495, -5.934, 5.732], [-4.248, -5.934, 5.732], [-8.495, -13.838, 5.732], [-4.248, -13.838, 5.732], [-8.494, -2.157, 5.711], [-4.247, -2.157, 5.711], [-8.494, -10.06, 5.711], [-4.247, -10.06, 5.711], [-6.372, -5.799, 5.5], [-2.124, -5.799, 5.5], [-6.372, -13.702, 5.5], [-10.62, -13.702, 5.5], [-8.495, -8.026, 5.5], [-4.247, -8.026, 5.5], [-4.247, -0.123, 5.5], [-8.495, -0.123, 5.5], [-8.496, -4.062, 7.729], [-4.248, -4.062, 7.729], [-8.496, -11.965, 7.729], [-4.248, -11.965, 7.729], [-8.496, -7.793, 7.729], [-4.248, -7.793, 7.729], [-8.496, -15.696, 7.729], [-4.248, -15.696, 7.729], [-6.372, -1.866, 7.729], [-2.124, -1.866, 7.729], [-6.372, -9.769, 7.729], [-10.619, -9.769, 7.729], [-6.372, -6.038, 7.729], [-2.124, -6.038, 7.729], [-6.372, -13.941, 7.729], [-10.619, -13.941, 7.729], [-8.496, -1.976, 7.729], [-4.248, -1.976, 7.729], [-8.496, -9.879, 7.729], [-4.248, -9.879, 7.729], [-6.372, -3.952, 7.729], [-2.124, -3.952, 7.729], [-6.372, -11.855, 7.729], [-10.619, -11.855, 7.729], [-6.373, -0.247, 9.845], [-2.125, -0.189, 9.87], [-6.37, -8.094, 9.91], [-10.617, -8.119, 9.838], [-6.363, -3.833, 9.895], [-2.133, -3.9, 9.969], [-6.361, -11.75, 9.91], [-10.608, -11.808, 9.941], [-8.483, -5.705, 9.861], [-4.261, -5.713, 9.864], [-8.481, -13.608, 9.853], [-4.246, -13.616, 9.86], [-8.52, -2.051, 9.949], [-4.239, -2.039, 9.971], [-8.488, -9.942, 9.964], [-4.242, -9.949, 9.962], [-6.373, -5.967, 9.923], [-2.122, -6.009, 9.818], [-6.365, -13.869, 9.851], [-10.61, -13.935, 9.818], [-8.503, -7.824, 9.883], [-4.255, -7.831, 9.88], [-4.263, 0.081, 9.868], [-0.0, 0.07, 9.87], [-8.518, -3.954, 11.908], [-4.297, -3.953, 11.918], [-8.457, -11.849, 11.916], [-4.266, -11.865, 11.907], [-8.468, -7.703, 11.933], [-4.205, -7.712, 11.937], [-8.458, -15.635, 11.913], [-4.249, -15.603, 11.923], [-6.383, -2.008, 11.932], [-2.124, -2.013, 11.946], [-6.373, -9.882, 11.934], [-10.603, -9.976, 11.951], [-6.367, -6.19, 12.052], [-2.136, -6.098, 11.877], [-6.36, -14.103, 11.958], [-10.645, -13.969, 11.839], [-8.496, -1.851, 12.076], [-4.266, -1.863, 12.134], [-8.501, -9.755, 12.113], [-4.218, -9.78, 12.105], [-6.433, -4.113, 11.946], [-2.156, -4.092, 12.148], [-6.355, -11.995, 12.024], [-10.604, -12.021, 12.104], [-10.383, -10.89, 14.902], [-6.002, -8.313, 14.409], [-10.26, -6.749, 14.616], [-10.394, -15.478, 14.301], [-14.697, -13.588, 14.792], [-9.903, -20.352, 14.716], [-14.626, -17.85, 14.878], [-11.841, -13.307, 16.127], [-7.457, -10.993, 15.96], [-11.797, -8.708, 16.395], [-11.638, -17.946, 15.754], [-7.492, -15.695, 16.505], [-7.506, -6.478, 16.311], [-15.774, -20.24, 16.327], [-13.482, -11.069, 18.6], [-9.234, -8.811, 18.6], [-4.986, -6.553, 18.6], [-13.482, -15.586, 18.6], [-9.234, -13.327, 18.6], [-13.482, -20.102, 18.6], [-9.234, -17.844, 18.6], [-10.65, -11.069, 20.213], [-6.402, -8.811, 20.213], [-10.65, -6.553, 20.213], [-10.65, -15.586, 20.213], [-14.898, -13.327, 20.213], [-10.65, -20.102, 20.213], [-14.898, -17.844, 20.213], [-12.066, -13.327, 22.612], [-7.818, -11.069, 22.612], [-12.066, -8.811, 22.612], [-12.066, -17.844, 22.612], [-7.818, -15.586, 22.612], [-7.818, -6.553, 22.612], [-16.314, -20.102, 22.612], [-13.482, -11.069, 24.224], [-9.234, -8.811, 24.224], [-4.986, -6.553, 24.224], [-13.482, -15.586, 24.224], [-9.234, -13.327, 24.224], [-13.482, -20.102, 24.224], [-9.234, -17.844, 24.224]]}, "structure_relaxed_by_DFT": {"cell_angstrom": [[-8.495, 0.0, 0.0], [-4.248, -15.807, 0.0], [0.0, 0.0, 29.725]], "elements": ["Mo", "Mo", "Mo", "Mo", "Mo", "Mo", "Mo", "Mo", "Mo", "Mo", "Mo", "Mo", "Mo", "Mo", "Mo", "Mo", "N", "N", "N", "N", "N", "N", "N", "N", "Mo", "Mo", "Mo", "Mo", "Mo", "Mo", "Mo", "Mo", "Mo", "Mo", "Mo", "Mo", "Mo", "Mo", "Mo", "Mo", "N", "N", "N", "N", "N", "N", "N", "N", "Mo", "Mo", "Mo", "Mo", "Mo", "Mo", "Mo", "Mo", "Mo", "Mo", "Mo", "Mo", "Mo", "Mo", "Mo", "Mo", "N", "N", "N", "N", "N", "N", "N", "N", "Mo", "Mo", "Mo", "Mo", "Mo", "Mo", "Mo", "Mo", "Mo", "Mo", "Mo", "Mo", "Mo", "Mo", "Mo", "Mo", "N", "N", "N", "N", "N", "N", "N", "N", "Bi", "Bi", "Bi", "Bi", "Bi", "Bi", "Bi", "Bi", "Bi", "Bi", "Bi", "Bi", "Bi", "Bi", "Bi", "Bi", "Bi", "Bi", "Bi", "Bi", "Bi", "Bi", "Bi", "Bi", "Bi", "Bi", "Bi", "Bi", "Bi", "Bi", "Bi", "Bi", "Bi", "Bi", "Bi", "Bi", "Bi", "Bi", "Bi", "Bi", "Bi", "Bi"], "positions_angstrom": [[-10.618, -15.792, 5.732], [-6.37, -15.792, 5.732], [-6.37, -7.889, 5.732], [-2.122, -7.889, 5.732], [-6.371, -3.764, 5.71], [-2.123, -3.764, 5.71], [-6.371, -11.667, 5.71], [-10.619, -11.667, 5.71], [-8.495, -5.934, 5.732], [-4.248, -5.934, 5.732], [-8.495, -13.838, 5.732], [-4.248, -13.838, 5.732], [-8.494, -2.157, 5.711], [-4.247, -2.157, 5.711], [-8.494, -10.06, 5.711], [-4.247, -10.06, 5.711], [-6.372, -5.799, 5.5], [-2.124, -5.799, 5.5], [-6.372, -13.702, 5.5], [-10.62, -13.702, 5.5], [-8.495, -8.026, 5.5], [-4.247, -8.026, 5.5], [-4.247, -0.123, 5.5], [-8.495, -0.123, 5.5], [-8.496, -4.062, 7.729], [-4.248, -4.062, 7.729], [-8.496, -11.965, 7.729], [-4.248, -11.965, 7.729], [-8.496, -7.793, 7.729], [-4.248, -7.793, 7.729], [-8.496, -15.696, 7.729], [-4.248, -15.696, 7.729], [-6.372, -1.866, 7.729], [-2.124, -1.866, 7.729], [-6.372, -9.769, 7.729], [-10.619, -9.769, 7.729], [-6.372, -6.038, 7.729], [-2.124, -6.038, 7.729], [-6.372, -13.941, 7.729], [-10.619, -13.941, 7.729], [-8.496, -1.976, 7.729], [-4.248, -1.976, 7.729], [-8.496, -9.879, 7.729], [-4.248, -9.879, 7.729], [-6.372, -3.952, 7.729], [-2.124, -3.952, 7.729], [-6.372, -11.855, 7.729], [-10.619, -11.855, 7.729], [-6.378, -0.208, 9.847], [-2.13, -0.161, 9.866], [-6.369, -8.072, 9.873], [-10.615, -8.077, 9.841], [-6.374, -3.832, 9.917], [-2.13, -3.873, 9.943], [-6.371, -11.756, 9.903], [-10.616, -11.792, 9.914], [-8.492, -5.752, 9.868], [-4.254, -5.748, 9.861], [-8.486, -13.646, 9.852], [-4.258, -13.655, 9.853], [-8.51, -2.074, 9.94], [-4.254, -2.062, 9.954], [-8.508, -9.986, 9.935], [-4.234, -9.973, 9.941], [-6.369, -5.95, 9.9], [-2.123, -5.965, 9.844], [-6.372, -13.848, 9.852], [-10.61, -13.894, 9.854], [-8.495, -7.879, 9.913], [-4.244, -7.87, 9.918], [-4.261, 0.034, 9.897], [-0.008, 0.028, 9.908], [-8.512, -3.944, 11.916], [-4.274, -3.983, 11.92], [-8.47, -11.863, 11.908], [-4.277, -11.893, 11.9], [-8.469, -7.689, 11.974], [-4.225, -7.704, 11.962], [-8.455, -15.637, 11.932], [-4.256, -15.57, 11.941], [-6.401, -1.933, 11.966], [-2.132, -1.968, 11.927], [-6.357, -9.819, 11.887], [-10.605, -9.937, 11.924], [-6.356, -6.133, 12.002], [-2.122, -6.113, 11.926], [-6.362, -14.05, 11.955], [-10.651, -13.981, 11.876], [-8.525, -1.837, 12.025], [-4.271, -1.891, 12.093], [-8.5, -9.771, 12.024], [-4.217, -9.794, 12.05], [-6.418, -4.037, 11.94], [-2.148, -4.075, 12.074], [-6.374, -11.938, 12.001], [-10.615, -12.001, 12.041], [-10.362, -10.783, 14.79], [-6.248, -8.329, 14.327], [-10.277, -6.73, 14.641], [-10.262, -15.376, 14.337], [-14.601, -13.515, 14.73], [-9.95, -20.636, 14.595], [-14.603, -17.825, 14.783], [-11.778, -13.175, 16.07], [-7.484, -11.04, 15.958], [-12.011, -8.7, 16.196], [-11.507, -18.049, 15.263], [-7.529, -15.642, 16.315], [-7.654, -6.522, 16.392], [-15.854, -20.179, 16.221], [-13.446, -11.064, 18.32], [-9.198, -8.806, 18.32], [-4.95, -6.548, 18.32], [-13.446, -15.581, 18.32], [-9.198, -13.322, 18.32], [-13.446, -20.097, 18.32], [-9.198, -17.839, 18.32], [-10.614, -11.064, 19.933], [-6.366, -8.806, 19.933], [-10.614, -6.548, 19.933], [-10.614, -15.581, 19.933], [-14.862, -13.322, 19.933], [-10.614, -20.097, 19.933], [-14.862, -17.839, 19.933], [-12.03, -13.322, 22.332], [-7.782, -11.064, 22.332], [-12.03, -8.806, 22.332], [-12.03, -17.839, 22.332], [-7.782, -15.581, 22.332], [-7.782, -6.548, 22.332], [-16.278, -20.097, 22.332], [-13.446, -11.064, 23.944], [-9.198, -8.806, 23.944], [-4.95, -6.548, 23.944], [-13.446, -15.581, 23.944], [-9.198, -13.322, 23.944], [-13.446, -20.097, 23.944], [-9.198, -17.839, 23.944]]}, "work_of_adhesion_is_capped": "The calculated work to part is larger than the metal's own work of cohesion, so the work of adhesion is the latter. The work to part is the interface's, and a margin of under about 0.1 J/m² doesn't settle which would break first.", "run_times": ["search of a film's placings with PET-MAD (138 atoms): 185 s on 16 vCPUs (AMD EPYC).", "r²SCAN+rVV10 relaxation of a slab, 5 runs (42 to 138 atoms): 40 to 617 s each on 16 vCPUs (AMD EPYC)."]}